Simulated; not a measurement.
{"formula": "Ba2CaBi2", "space_group": "Cmc2_1", "property": "point defect", "of": {"defect": "Ba vacancy", "site": ["Ba", "4a", 0, 0.0361, 0]}, "method": {"name": "r²SCAN+rVV10 supercell at one k-point, searched from several starting structures in PBEsol, corrected for its size, and set against HSE06's band edges", "program": "VASP 6.6.1, with our DFT code for the band edges and the permittivity, and pydefect 0.10.1 for the correction"}, "notes": ["Charges from +2 to −2 were calculated, in a supercell of 50 atoms whose images lie 13.2 Å apart. There, at one mean-value k-point, away from Γ, VASP relaxed 20 defect structures with PBEsol, and then, with r²SCAN+rVV10, the best at each charge that the defect held. A relaxation stops, often at its first step in the second functional, once it is predicted to gain under 4 meV more in the first or 8 meV in the second, and that gain is counted. One that runs out of steps may have up to 50 meV left. The size correction (after Kumagai and Oba) uses a static permittivity of 14.4 to 15.3 by axis. Of two sites it is on the one that is lowest at a charge of −2, by 0.34 eV in PBEsol. Its other charges were started only there, and on another site its levels may differ.", "At a charge of 0 or above, the vacancy's holes can bond the anions around it in many ways. So further starting structures brought those anions together, or moved one towards the empty site. The most promising new structures, if any, were also relaxed in r²SCAN+rVV10, and count where it finds them clearly lower. A still lower one isn't ruled out.", "The remaining notes are on the crystal's structure and ground state.", "Without spin–orbit coupling, the gap in r²SCAN+rVV10 of a compound of Pb, Bi or Po can be far wider than the real one, as it is in PbTe and Bi₂Te₃.", "With spin–orbit coupling a gap in r²SCAN+rVV10 is usually too narrow, so it needn't be nearer the real one than the gap without."], "caution": "Some of these results are doubtful; see the notes after them.", "values": {"host_band_gap_eV": 1.36, "stable_charges": null, "transition_levels": [{"charges": "0/-2", "above_valence_band_eV": null, "below_conduction_band_eV": null}], "formation_energy_with_fermi_level_at_valence_band_top_eV": {"0": null, "-2": 3.55}, "formation_energy_with_fermi_level_in_mid_gap_eV": 2.18, "growth_for_these_energies": {"favours_the_defect": "most", "chemical_potentials_from_elements_at_0_K_eV": {"Ba": -1.01}, "in_equilibrium_with": ["solid Ba₃Bi₂ (structure by analogy)", "solid Ba₄Bi₃ (structure by analogy)"]}, "opposite_growth": {"chemical_potentials_from_elements_at_0_K_eV": {"Ba": -0.83}, "in_equilibrium_with": ["solid Ba₃Bi₂ (structure by analogy)", "solid Ba₅Bi₃ from the Materials Project"], "adds_to_formation_energy_eV": 0.18}}, "structure": {"cell": {"a": 5.169, "b": 19.292, "c": 8.694}, "sites": [["Ba", "4a", 0, 0.0361, 0], ["Ba", "4a", 0, 0.2018, 0.3338], ["Ca", "4a", 0, 0.404, 0.1521], ["Bi", "4a", 0, 0.1762, 0.7428], ["Bi", "4a", 0, 0.438, 0.7903]], "relaxed_in": "r²SCAN+rVV10", "starting_structure": "a calculated one from the Alexandria database"}, "ground_state": {"method": "r²SCAN+rVV10", "program": "our DFT code", "energy_above_hull_meV_per_atom": 1, "magnetic_order": "none"}, "notes_on_the_results": {"notes": ["Aligned by the mean electrostatic potential, HSE06's valence-band top lies 0.15 eV below r²SCAN+rVV10's, and its conduction-band bottom 0.11 eV above r²SCAN+rVV10's, whose gap is 1.11 eV with the supercell's settings. These values leave out spin–orbit coupling, which narrows the ground state's gap by 0.37 eV. Unless it is said below, a deep level stays put while those edges move, so its depth changes by that edge's shift.", "The level (0/−2) isn't given: a further hole may well be held like the one before it, but this method can't show how deeply.", "At a charge of −2, its 5 nearest Bi (at first 3.51 to 3.69 Å away) move about 0.1 Å outwards, and its 4 nearest Ca (at first 3.86 to 4.14 Å away) move about 0.3 Å inwards. At a charge of +2, one Bi atom nearby moves 3.5 Å, into the empty site, and then has 2 Bi at 3.16 to 3.19 Å and 4 Ca at 3.60 to 3.66 Å.", "At a charge of 0 it or the atoms near it can rearrange, but the best such structure that was found misses being stable by 0.51 eV where it comes nearest: one Bi atom nearby moves 2.7 Å towards the site, and then has 1 Bi at 3.14 Å, 4 Ca at 3.32 to 3.52 Å and 2 Ba at 3.67 to 3.81 Å.", "These energies put the crystal 1 meV per atom above its competing phases of other formulas, which is within the functional's error, so it is taken as level with them, which narrows the chemical potentials' range or fixes them.", "The following capture's numbers are only for information, and aren't settled, since the energy of one of its two charges isn't. At a charge of +2 the defect can capture an electron from the conduction-band bottom, which frees 1.00 eV. The atoms then move, by 8.7 amu^½ Å in mass-weighted distance, and give 0.31 eV to phonons, so the emission peaks at 0.69 eV. Of that relaxation, 0.07 eV is the correction for the cell's size, mostly for the ions' polarisation beyond it. The motion and its forces are only those within the cell. By the forces that set off that motion, the phonons' mean energy is 12 meV, and so the Huang–Rhys factor is 26. That makes the band 0.14 eV wide at half its height in the cold, and 0.30 eV at 300 K. The two states' parabolas cross 0.38 eV up, which is the classical barrier to capture without light. Any error in HSE06's gap passes into these energies. This capture is at the level (+2/+1), 0.37 eV above the valence-band top and 1.00 eV below the conduction-band bottom. That isn't among the levels above, since the state at a charge of +1 misses being stable by 0.04 eV where it comes nearest. In that state, with one unpaired electron and 51% of the atoms' spin on one Bi, one Ba and two Ca, one Bi atom nearby moves 3.7 Å, into the empty site, and then has 2 Bi at 3.16 Å and 4 Ca at 3.53 to 3.61 Å.", "These further numbers aren't settled. By r²SCAN+rVV10's own states, at +2, +1, 0, −1 and −2, without the trapped one, (0/−1) lies 0.10 eV inside the valence band, and (+2/−2) lies 0.32 eV above the valence-band top. A carrier in a wide orbital is counted from its band edge there, and moves with it from r²SCAN to HSE06. The energy of so spread a hole depends on the cell. At its one k-point, the perfect crystal's highest filled level lies 0.11 eV below the valence-band top.", "Whether a charge more positive than 0 is stable isn't known, since that turns on an energy that this method can't give.", "These numbers aren't settled, and are only for information. The charges that came out stable are +2 and −2. With the Fermi level at the valence-band top, the formation energy came out at 2.25 eV at a charge of +2, 2.62 eV at +1 and 3.22 eV or less at 0. A bound isn't a run's energy, but that of the next charge with a weakly bound carrier added. Counted from the valence-band top, the runs put the level (+2/−2) at 0.32 eV.", "With the Fermi level at the valence-band top, the formation energy is 3.26 eV at a charge of −1. By these runs that charge is never stable.", "At a charge of +2 it has in effect become Bi on Ba's site beside a vacancy of Bi. No barrier to that change was calculated, so a plain vacancy may persist, with other levels. Only the nearest neighbours are listed, so longer bonds may be left out."], "on_the_method": {"known_error": "This sort of defect wasn't checked systematically, but donors' levels deeper than 0.1 eV were 0.4 eV from measured ones on average, and anion vacancies' 0.6 eV; formation energies were 0.5 eV off for Schottky and Frenkel pairs, nearly all in halides, and a like calculation of neutral oxygen vacancies was 0.8 eV off."}}, "run_times": {"this_property": ["Our DFT code, r²SCAN single point, 2 runs (10 atoms): 14 s (24 k-points) and 33 s (120 k-points) on 4 vCPUs (AMD EPYC).", "Our DFT code, r²SCAN single point with band energies, 2 runs (10 atoms, 24 k-points): 16 s (bands at 8 k-points) and 36 s (bands at 49 k-points) on 4 vCPUs (AMD EPYC).", "Our DFT code, HSE06 single point with band energies (10 atoms, 48 k-points, bands at 1 k-point): 1.8 min on 32 vCPUs (AMD EPYC).", "Our DFT code, r²SCAN single point with band energies (10 atoms, 48 k-points, bands at 4 k-points): 19 s on 4 vCPUs (AMD EPYC).", "Our DFT code, r²SCAN DFPT Γ-point phonons, permittivity and Born charges with their ground state (10 atoms, 48 k-points, 324-point k-mesh for the density and further k-points of its own for the field's response): 2.6 min on 16 vCPUs (AMD EPYC).", "pydefect, finite-size charge corrections, 27 runs: 2 to 4 s each on 4 vCPUs (AMD EPYC), summing to 69 s.", "Its runs, timed or not, include those on the perfect crystal, and any on an element, but not those behind its hull of competing phases."]}}